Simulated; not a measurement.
{"formula": "K3Pm2TbS6", "space_group": "C2/m", "property": "orbital make-up of the electronic states", "method": {"name": "r²SCAN+rVV10, with Löwdin's projections of the states", "program": "our DFT code", "known_error": "In our tests on 61 crystals, our DFT code and VASP agreed within 0.05 eV on a centre and 1 point on a share nine times in ten, but another choice of orbitals often changes a share by 10 to 60% of itself, and typically moves a centre by 0.1 eV, or by 0.3 for an early metal's d and 0.7 for a metal's p."}, "notes": ["Our DFT code projects the states on free atoms' orbitals, made orthogonal by Löwdin's method, and our own script averages over energy, so counts and shares are approximate.", "A shell's centre is the mean energy of the middle 80% of its filled states, over all its element's atoms, and its marks are the means around their 10% and 90% points. Its count includes its share of the bonds, so a formally empty shell has one too.", "Energies are from the valence-band top, and states are counted down to −17 eV. A shell may have gaps between its marks, so its centre is a mean and needn't be a level. Weight in a distant band can pull a mark far out, and the centre too.", "The shares of the highest filled and the lowest empty state are means over any states that are degenerate with them. Those within 0.3 eV can differ, since a flatter band nearby can outweigh that state.", "The rest of the states lies in shells that aren't named, such as most elements' outer s, or in no orbital, as between the atoms. Most metals' empty p shells aren't projected on, so their neighbours' counts and shares take in part of that weight.", "The d shells of Pm and Tb are wide enough to take in part of the neighbours' states, so their weight in the filled states can be too high.", "The remaining notes are on the crystal's structure and ground state.", "Pm and Tb are calculated as trivalent, with their 4f electrons held in the core, so those moments and levels are left out. Their PAW files are pslibrary's, regenerated with an added f projector that was set by agreement with VASP.", "The gap in r²SCAN+rVV10 is usually too narrow, but the 4f levels that are left out, above all Pr's and Tb's, can really lie inside a wide gap, and make the real one narrower still."], "values": {"filled_shells": {"K 3p": {"electrons_per_atom": 6.0, "centre_eV": -12.63, "lower_mark_eV": -12.8, "upper_mark_eV": -12.3}, "Pm 5d": {"electrons_per_atom": 1.8, "centre_eV": null, "lower_mark_eV": null, "upper_mark_eV": -1.1}, "Tb 5d": {"electrons_per_atom": 1.8, "centre_eV": null, "lower_mark_eV": null, "upper_mark_eV": -1.1}, "S 3p": {"electrons_per_atom": 4.9, "centre_eV": -1.33, "lower_mark_eV": -2.3, "upper_mark_eV": -0.4}}, "shares_within_0.3_eV_of_the_valence_band_top_percent": {"S 3p": 96, "Pm 5d": 1, "Tb 5d": 1, "the rest": 2}, "shares_within_0.3_eV_of_the_conduction_band_bottom_percent": {"Pm 5d": 54, "Tb 5d": 21, "S 3p": 9, "the rest": 16}, "shares_of_the_highest_filled_state_percent": {"S 3p": 98, "the rest": 1}, "shares_of_the_lowest_empty_state_percent": {"Pm 5d": 54, "Tb 5d": 22, "S 3p": 7, "the rest": 17}}, "structure": {"cell": {"a": 7.111, "b": 12.316, "c": 7.655, "beta": 108.05}, "sites": [["K", "2a", 0, 0, 0], ["K", "4g", 0, 0.3326, 0], ["Pm", "4h", 0, 0.1666, 0.5], ["Tb", "2d", 0, 0.5, 0.5], ["S", "4i", 0.2419, 0, 0.7081], ["S", "8j", 0.2331, 0.3362, 0.708]], "relaxed_in": "r²SCAN+rVV10", "starting_structure": "a calculated one from the Alexandria database"}, "ground_state": {"method": "r²SCAN+rVV10", "program": "our DFT code", "energy_above_hull_meV_per_atom": 2, "magnetic_order_without_4f_moments": "none"}, "notes_on_the_results": {"notes": ["Part of Pm 5d lies far down, among the s bands, which pull its lower mark down to −10.7 eV, and can pull its centre too, which comes out at −2.61 eV, so neither is given as a value.", "Part of Tb 5d lies far down, among the s bands, which pull its lower mark down to −10.9 eV, and can pull its centre too, which comes out at −2.68 eV, so neither is given as a value.", "The highest energy at which K 3p holds most of the states is −12.50 eV, and the next band begins 0.85 eV above that."]}, "run_times": {"this_property": ["Our DFT code, r²SCAN+rVV10 single point with density of states (12 atoms, 100 k-points, 800-point k-mesh for the density of states): 51 s on 16 vCPUs (Intel Xeon)."]}}